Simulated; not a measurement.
{"material": "amorphous Ga₆₂Zn₃₈ oxide", "nominal_atomic_percent": {"Ga": 26.84, "O": 56.71, "Zn": 16.45}, "how_its_cells_were_made": "The learned potential PET-MAD-S 1.6 cooled 6 melts of about 97 atoms (starting temperature 2600 to 3400 K) at 57 to 76 K/ps, with its pressure corrected to DFT's, to 45% of their starting temperature, and then to 300 K in a few ps. VASP, in r²SCAN+rVV10 without spin, then relaxed each glass's atoms and volume at 0 K. Springs kept the hot anions from pairing. So fast a quench leaves more disorder than a real glass has, and the composition may really crystallise or unmix.", "cell": "Number 6 of 6. One cell's values scatter about the glass's.", "atoms_in_the_cell": {"Ga": 26, "O": 55, "Zn": 16}, "structure": {"method": "A learned potential's quench, last relaxed in r²SCAN+rVV10 by our DFT code.", "cubic_cell_side_angstrom": 10.468, "positions_angstrom": {"Ga": [[0.95, 6.01, 8.71], [8.76, 2.77, 0.95], [1.32, 3.34, 10.14], [1.88, 3.66, 5.78], [9.39, 7.77, 10.34], [2.65, 8.65, 8.1], [3.21, 1.11, 9.65], [2.58, 3.38, 2.87], [5.68, 7.56, 7.05], [7.35, 10.36, 0.09], [6.96, 3.73, 4.64], [7.52, 1.29, 3.02], [4.03, 6.16, 2.13], [4.17, 8.71, 0.03], [1.59, 6.85, 5.69], [3.95, 5.53, 9.36], [4.64, 2.8, 7.11], [0.9, 5.66, 1.49], [4.19, 8.3, 4.46], [9.8, 4.08, 3.77], [9.66, 9.96, 1.9], [1.66, 1.11, 7.02], [7.53, 1.54, 7.88], [8.45, 9.14, 7.57], [9.61, 0.34, 5.31], [5.75, 2.8, 10.15]], "O": [[4.82, 5.68, 0.53], [7.92, 7.63, 3.3], [4.06, 8.68, 6.88], [0.32, 6.47, 10.4], [9.97, 5.13, 7.96], [9.86, 5.41, 2.5], [0.25, 9.2, 0.37], [8.88, 0.93, 0.89], [2.59, 5.33, 6.01], [2.38, 8.06, 4.62], [8.72, 4.06, 5.23], [7.18, 3.58, 0.48], [6.39, 0.25, 1.9], [2.23, 4.72, 9.18], [6.3, 2.12, 4.07], [5.99, 8.65, 0.15], [9.25, 9.1, 5.91], [8.31, 8.92, 0.99], [3.12, 1.68, 3.02], [3.21, 7.42, 9.53], [1.77, 4.01, 1.34], [8.79, 1.49, 6.46], [6.78, 5.11, 3.45], [7.84, 3.43, 8.14], [4.23, 2.03, 0.4], [1.34, 10.05, 8.0], [5.46, 6.31, 8.43], [3.29, 1.62, 7.84], [8.11, 6.26, 0.2], [3.26, 9.67, 1.27], [1.1, 3.62, 4.09], [2.26, 6.77, 1.94], [5.89, 1.43, 6.91], [0.9, 2.82, 7.08], [8.84, 0.17, 3.6], [8.66, 0.08, 8.81], [4.09, 10.1, 4.26], [8.74, 2.82, 2.79], [4.88, 7.68, 2.76], [5.15, 6.96, 5.32], [3.79, 4.73, 3.27], [7.36, 6.49, 6.58], [4.93, 3.79, 8.73], [1.45, 1.54, 10.0], [3.88, 9.95, 9.14], [1.46, 7.31, 7.51], [9.98, 3.59, 10.35], [3.51, 2.8, 5.59], [6.63, 9.09, 7.47], [9.17, 7.77, 8.52], [0.45, 9.19, 3.05], [10.33, 6.53, 5.19], [6.5, 1.18, 9.51], [1.0, 0.64, 5.33], [5.72, 4.12, 6.02]], "Zn": [[9.63, 8.04, 4.17], [1.71, 8.58, 1.6], [6.33, 6.77, 10.19], [7.96, 5.86, 2.13], [6.58, 8.6, 2.2], [9.26, 6.54, 6.81], [4.49, 1.5, 4.5], [8.66, 4.75, 9.48], [4.37, 0.67, 1.93], [5.05, 10.29, 7.52], [7.02, 6.62, 4.66], [2.05, 10.03, 4.12], [4.33, 5.14, 5.08], [0.1, 0.11, 9.46], [9.48, 3.38, 6.93], [6.65, 4.88, 7.56]]}}, "density": {"method": "The volume that VASP's r²SCAN+rVV10 gave after the learned potential's quench.", "known_error": "It was 4% from the measured density (root mean square) in 45 oxide glasses and dense films.", "g_per_cm3": 5.41}, "thermal_conductivity": {"method": "Calculated by the harmonic theory of Allen and Feldman, in r²SCAN+rVV10 without spin, by our plane-wave PAW DFT code. That relaxed the cell's atoms again at its volume, to 0.003 eV/Å, and found its force constants by perturbation theory, at 500 eV and Γ. They were interpolated to 4×4×4 wavevectors, with the long-ranged forces of the Born charges. A mode's diffusivity sums its couplings to the others by the heat flux, and we gave that sum's delta function a Gaussian's standard deviation of 1.1 meV, which is four spacings of the lower half of the modes. The modes have Bose–Einstein statistics, and the structure is frozen at every temperature. Anharmonicity, the long free paths of sound waves, any electrons' heat and a film's interfaces are left out.", "known_error": "It usually reads low, and it failed its check on films. For about 55 bulk oxide glasses at room temperature, it gave a median 0.8 of the measured value, and 0.65 to 1.1 for eight in ten. About a quarter of those were measured as diffusivities, which we multiplied by our own heat capacities. For 19 oxide and nitride films the median was 0.8 too, but that range was 0.5 to 1.6, and it predicted the changes between one laboratory's films no better than assuming none. In–Zn and In–Ga–Zn oxides read 0.45 to 0.75, and no oxide of Hf or Zr could be checked. Other temperatures are nearly unchecked, and the cold values can be much lower still, as Si₃N₄'s was at 100 K.", "at_300_k_w_per_m_k": 0.842, "along_x_y_and_z_at_300_k_w_per_m_k": [0.831, 0.867, 0.828], "by_temperature_w_per_m_k": {"100 K": 0.486, "150 K": 0.634, "200 K": 0.73, "250 K": 0.796, "300 K": 0.842, "400 K": 0.899, "500 K": 0.93, "600 K": 0.948}}, "dielectric_response": {"method": "Perturbation theory in r²SCAN+rVV10 by our DFT code, on a shifted 2×2×2 mesh, with the ions' part from the harmonic modes at Γ. One soft mode can dominate that part in a cell.", "known_error": "These weren't themselves checked against measurements. In 356 oxide cells both constants were a median 2% above those of a method in VASP, whose static constant erred by about 25% against measured oxides. That one was 1.6 to 1.8 times too high for five of nine films with much La or Zr, and only 0.4 to 0.6 of the four highest measured constants, those of Nb₂O₅, SrTa₂O₆, LaLuO₃ and a bismuth borate.", "electronic_dielectric_constant": 3.79, "static_dielectric_constant": 12.5, "mean_born_charges_e": {"Ga": 2.91, "O": -2.0, "Zn": 2.15}}, "run_times": ["r²SCAN+rVV10 relaxation, perturbation theory with a field and Allen–Feldman sums in our DFT code (97 atoms): 514 s on 16 vCPUs (AMD EPYC)."]}